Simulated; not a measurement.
{"property": "core-level binding energies and their shifts (XPS)", "surface": "bare amorphous InGaZnO₄", "species": "H2O2 (hydrogen peroxide), adsorbed whole. 1 of its O is bonded to 1 Zn of the surface. It donates 2 hydrogen bonds.", "structure_from": "r²SCAN+rVV10 in our DFT code relaxed it, after a search with a learned potential. It's the lowest structure found in which the adsorbate stays whole, but the search also met a lower product of a reaction. In that functional it lies at -1.45 eV from the clean slab and the free adsorbate.", "series": ["Core levels after adsorption of oxidants on bare amorphous InGaZnO₄, changing the oxidant"], "slab": "The slab was cut from a glass that the learned potential PET-MAD-S 1.6 quenched from the melt, and that r²SCAN+rVV10 relaxed to zero stress. Its lower part is held, and carries three split water molecules. That potential placed the water, and annealed the slab, and r²SCAN+rVV10 then chose among several forms. Here its cell has 53 O, 12 Zn, 12 In, 12 Ga and 8 H in all, on 1.16 nm², which makes 0.86 of the added species per nm². This is one patch of 1.2 nm² of one glass, whose sites differ from each other and from other patches'.", "definition": "A binding energy is the energy that takes one electron out of that atom's core shell, with the other electrons relaxed and the nuclei held, as in the main line of an X-ray photoelectron spectrum (XPS). It counts from the clean face's vacuum level, with the substrate's own lines held where they are on the clean face, as spectra are aligned in practice. A measured spectrum counts from the sample's Fermi level, and so lies several eV lower, so it's the distances between the lines here, the substrate's included, that compare with one. A shift is this line less the other, so that a positive one is a higher binding energy. Its initial-state part is the change in the depth of the shell's Kohn–Sham level without a hole, and its final-state part is the rest, which is negative where the hole is better screened. Satellites, multiplets and vibrations are left out.", "method": "Plane-wave PAW DFT in VASP 6.6.1, in r²SCAN, HSE06 and PBEsol, all on that one structure, with a cutoff of 450 eV, real-space projectors, Gaussian smearing of 0.05 eV, the Γ point, and the Coulomb kernel cut off across the vacuum. The PAW files are O, Zn, In_d, Ga_d and H. Each energy is the difference of two self-consistent total energies, with and without the hole (ΔSCF). The hole is spherical and has no spin, and the rest of the core is frozen. The runs have no spin. The electron leaves the slab. Our own classical correction turns the thin slab, with a hole in every cell, into a thick solid with one hole. It treats the hole as a charge in a layered dielectric (after Komsa and Pasquarello, Phys. Rev. Lett. 110, 095505, 2013), whose permittivity is the slab's own answer to a field in r²SCAN. With a hole the bands' fillings are held, with few or no empty bands, so VASP's warnings of too few bands and of their order are expected. The energy is minimised until a step gains under 3 meV, or for at most 16 steps (twice, if those still gain over 30), in PBEsol from the ground state's orbitals, and then in each other functional from the last one's. That aims at the state which grows out of the ground state, though where the hole pulls an empty level down, electrons can drift into it. Charges are Bader's, from critic2, and count the hole's own. They're only a rough guide to a shift, since a hole makes its atom's basin swell, and the border between two atoms of one element moves easily. So a species' gain of Bader electrons overstates what the hole draws from the slab, most of all where its atom is bonded to the surface. A bond here is a distance within about 0.4 Å of the sum of two covalent radii.", "scale": "The calculation gives only differences, so each functional is made to match one measured line of each element, which no shift depends on: O 1s at 539.9 eV in H2O gas (as given by Ozaki et al., 2016); Zn 2p3/2 at 1021.8 eV from the Fermi level in zinc (as given by the X-Ray Data Booklet), with HSE06 made to match r²SCAN on ZnMe2 gas instead; Ga 2p3/2 at 1116.4 eV from the Fermi level in gallium (as given by the X-Ray Data Booklet), with HSE06 made to match r²SCAN on GaMe3 gas instead; In 3d5/2 at 443.9 eV from the Fermi level in indium (as given by the X-Ray Data Booklet), with HSE06 made to match r²SCAN on InMe3 gas instead. ", "known_errors": "Our lab check was on OH, water and small molecules on oxides, half of them on TiO₂. r²SCAN missed 14 measured shifts between two lines of one element in one sample by 0.30 eV on average, or 11% of their mean size (HSE06 by 0.31 eV and PBEsol by 0.29 eV), and by 1.1 at most, and had the right sign in 14 of the 14 of 0.2 eV or more. It missed 4 distances between lines of unlike elements by 0.34 eV on average, or 0.16% (HSE06 by 0.26 eV and PBEsol by 0.53 eV), and by 0.5 at most. That met our own marks. It had no case like this one, with such a species on this sort of substrate, so these values' errors may be larger. The scale of Zn, Ga and In is set in a metallic crystal, and carries over to other materials less well. On such scales r²SCAN's binding energies of gases were off from measurements by -0.1 to +0.1 eV for Sn, -1.2 to -0.3 eV for Ti, -1.1 to -0.3 eV for Cr, +0.3 to +0.4 eV for Fe and +0.2 to +0.9 eV for Co (at most 0.3%), and no other element was tested. A distance between such a line and another element's has that error too, and shifts between like compounds should be surer. On the molecules by which we chose the PAW files, r²SCAN's shifts differed on average from those of all-electron PySCF, whose whole core relaxes, by 0.03 eV for O (2%; 8 molecules; 0.05 eV in the final-state part alone), 0.14 eV for Zn (6%; 3 molecules; 0.29 eV in the final-state part alone), 0.04 eV for Ga (2%; 4 molecules; 0.29 eV in the final-state part alone) and 0.04 eV for In (2%; 3 molecules; 0.08 eV in the final-state part alone). In tests on a few insulators and semiconductors, a line moved by 0.03 eV on average and 0.16 at most with the holes twice as far apart, at the same coverage (21 holes, in PBEsol); by 0.03 eV on average and 0.10 at most with a thicker slab (9 holes, in PBEsol); by 0.01 eV on average and 0.08 at most with a finer k-mesh (15 holes, in PBEsol); by 0.03 eV on average and 0.13 at most with a cutoff of 600 eV and exact projectors (9 holes, in r²SCAN). Between our thin slabs of one compound, the distance of the substrate's own lines from each other varies by up to about 0.4 eV (0.7 in SrTiO₃). No shift of a surface species from a free molecule was checked against measurements, and such a one also has the error of the face's vacuum level. The lines are for this coverage, and include the field of the species in the other cells. In three PBEsol tests outside metals, a quarter of the coverage moved a line by 0.14 to 0.37 eV, or 14 to 27% of the species' change to the vacuum level. A line also depends on its structure: bonds 0.02 Å shorter moved one molecule's Hf 4f by 0.22 eV.", "substrate": {"about": "Its own lines are of a hole on one atom near the clean slab's middle, which is only 5 Å under its outermost atoms, moved by their initial-state shifts to the mean of that element's atoms there.", "binding_energy_eV": {"In 3d5/2": {"r²SCAN": 450.38, "HSE06": 450.5, "PBEsol": 450.19}, "Ga 2p3/2": {"r²SCAN": 1123.01, "HSE06": 1123.15, "PBEsol": 1122.76}, "Zn 2p3/2": {"r²SCAN": 1027.16, "HSE06": 1027.3, "PBEsol": 1027.0}, "O 1s": {"r²SCAN": 536.04, "HSE06": 536.05, "PBEsol": 536.09}}, "standard_deviation_of_those_atoms'_levels_in_r²SCAN_eV": {"In": 0.25, "Ga": 0.2, "Zn": 0.23, "O": 0.27}, "electronic_permittivity_in_the_slab's_middle_in_r²SCAN": 4.2, "change_of_the_vacuum_level_from_the_clean_face's_in_r²SCAN_eV": -0.19}, "lines": [{"line": "O 1s", "atom": "O1", "which_is": "O in H2O2, bonded to H and O, and to Zn of the surface", "atoms_like_it_with_itself": 1, "bond_lengths_ang": {"H": [1.0], "O": [1.45], "surface Zn": [2.1]}, "hydrogen_bonds": ["donated to O, 1.76 Å from the H"], "height_over_the_clean_face's_outermost_heavy_atom_ang": -1.3, "doubt": "Its energy was slow to settle, probably as electrons drifted into a level that the hole pulls down. So every functional's value may include some or all of that transfer, and a measured line may be split, or lie higher. ", "binding_energy_eV": {"r²SCAN": 539.5, "HSE06": 539.59, "PBEsol": 539.44}, "shifts": [{"from": "the substrate's own line", "eV": {"r²SCAN": 3.46, "HSE06": 3.55, "PBEsol": 3.35}, "initial-state_part_in_r²SCAN_eV": 2.22, "final-state_part_in_r²SCAN_eV": 1.24}, {"from": "free H2O2's O bonded to H and O", "eV": {"r²SCAN": -1.38, "HSE06": -1.3, "PBEsol": -1.53}, "initial-state_part_in_r²SCAN_eV": 1.1, "final-state_part_in_r²SCAN_eV": -2.48}], "in_r²SCAN": {"bader_charge_without_and_with_the_hole_e": [-0.74, -0.45], "species'_gain_of_bader_electrons_with_the_hole": 0.3, "correction_for_the_hole's_images_already_included_eV": 2.6}}, {"line": "O 1s", "atom": "O2", "which_is": "O in H2O2, bonded to H and O", "atoms_like_it_with_itself": 1, "bond_lengths_ang": {"H": [1.0], "O": [1.45]}, "hydrogen_bonds": ["donated to O, 1.65 Å from the H"], "height_over_the_clean_face's_outermost_heavy_atom_ang": -0.3, "doubt": "Its energy was slow to settle, probably as electrons drifted into a level that the hole pulls down. So every functional's value may include some or all of that transfer, and a measured line may be split, or lie higher. ", "binding_energy_eV": {"r²SCAN": 538.71, "HSE06": 538.94, "PBEsol": 538.57}, "shifts": [{"from": "the substrate's own line", "eV": {"r²SCAN": 2.67, "HSE06": 2.89, "PBEsol": 2.48}, "initial-state_part_in_r²SCAN_eV": 1.33, "final-state_part_in_r²SCAN_eV": 1.34}, {"from": "free H2O2's O bonded to H and O", "eV": {"r²SCAN": -2.17, "HSE06": -1.95, "PBEsol": -2.4}, "initial-state_part_in_r²SCAN_eV": 0.21, "final-state_part_in_r²SCAN_eV": -2.38}], "in_r²SCAN": {"bader_charge_without_and_with_the_hole_e": [-0.67, -0.41], "species'_gain_of_bader_electrons_with_the_hole": 0.34, "correction_for_the_hole's_images_already_included_eV": 2.63}}, {"line": "Zn 2p3/2", "atom": "Zn3", "which_is": "surface Zn bonded to 3 O, and to O of the species", "atoms_like_it_with_itself": 1, "bond_lengths_ang": {"O": [1.93, 1.95, 1.96], "species O": [2.1]}, "height_over_the_clean_face's_outermost_heavy_atom_ang": -2.7, "binding_energy_eV": {"r²SCAN": 1027.26, "HSE06": 1027.41, "PBEsol": 1027.14}, "shifts": [{"from": "the substrate's own line", "eV": {"r²SCAN": 0.1, "HSE06": 0.12, "PBEsol": 0.14}, "initial-state_part_in_r²SCAN_eV": -0.12, "final-state_part_in_r²SCAN_eV": 0.22}], "in_r²SCAN": {"bader_charge_without_and_with_the_hole_e": [1.33, 1.92], "correction_for_the_hole's_images_already_included_eV": 2.42}}], "agreement_of_the_functionals": {"shifts_whose_sign_they_agree_on": 5, "shifts_whose_sign_they_disagree_on": 0, "their_mean_span": "0.26 eV, or 13% of the shifts' mean size"}, "clean_face's_top_atoms'_binding_energies_in_r²SCAN_eV": ["Zn bonded to 3 O, 3.0 Å deep: 1027.48", "Zn bonded to 3 O, 1.9 Å deep: 1028.13", "O bonded to Ga and In, 0.0 Å deep: 535.19", "O bonded to 2 Ga and Zn, 3.1 Å deep: 536.43", "O bonded to Zn and 2 Ga, 0.9 Å deep: 537.14", "O bonded to Ga, Zn and In, 2.0 Å deep: 536.06", "O bonded to Ga, Zn and In, 2.1 Å deep: 536.50", "O bonded to 3 Ga, 2.8 Å deep: 535.98", "O bonded to 3 Ga, 1.5 Å deep: 537.15", "O bonded to 2 Ga, 0.4 Å deep: 535.70"], "structure": {"about": "In Å, with z along the outward normal. The atoms with lines are numbered, and the rest of the species and the slab's nearest atoms follow.", "cell_ang": [[10.829, 0.0, 0.0], [0.318, 10.751, 0.0], [0.0, 0.0, 22.0]], "atoms": ["O1 0.00 0.00 0.00", "O2 -0.94 -0.46 1.01", "Zn3 -0.80 1.39 -1.36", "H 0.79 0.33 0.52", "H -0.88 -1.45 0.85", "O -0.90 -3.04 0.39", "O 2.34 1.10 0.84", "O -2.28 2.15 -0.38", "O 1.02 1.88 -1.85", "O -1.53 0.77 -3.07", "Ga 2.22 2.34 -0.53", "Ga -0.07 -3.21 -1.19", "In -2.86 -3.44 0.21", "Ga 3.75 0.22 0.04", "Zn -2.80 3.84 -1.04", "O -0.52 -1.97 -2.46", "Zn -2.32 2.46 -4.04", "O -2.21 3.91 -2.87", "In -2.44 -1.16 -2.79", "Zn -0.36 0.63 -4.62", "O -3.58 -1.79 -1.17", "Zn -3.98 1.51 -0.17", "Ga 2.39 1.00 -2.90", "O 3.61 1.34 -1.43"]}, "run_times": ["the ground state of a slab in VASP, in PBEsol and then r²SCAN and then HSE06, with its answer to a field (97 atoms): 1,483 s on 16 vCPUs (AMD EPYC).", "a core hole of a slab in VASP, in PBEsol and then r²SCAN and then HSE06, 3 runs (97 atoms): 701 to 1,948 s each on 16 vCPUs (AMD EPYC, Intel Xeon)."]}